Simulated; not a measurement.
{"formula": "SnGeF6", "space_group": "C2/c", "property": "elastic stiffness", "method": {"name": "r²SCAN, from the stresses under strains of about 1% with the atoms relaxed, at 0 K", "program": "dft", "known_error": "In our tests of r²SCAN on semiconductors and insulators without moments, the bulk modulus was typically 6% from the measured one (167 crystals), and the shear modulus 4%, mostly too high (57)."}, "notes": ["The constants are the independent ones, in Voigt's notation, with x along a and y in the plane of a and b.", "The first three moduli are a polycrystal's, as Hill's means of Reuss's and Voigt's bounds, and they give the sound speeds and the Debye temperature. The hydrostatic bulk modulus is a single crystal's, in the limit of zero pressure. The minimum conductivity is Cahill's estimate of what vibrations alone would carry in the same solid fully disordered, at high temperature, and isn't the crystal's.", "An elastically stable crystal can still have unstable vibrations.", "The values leave out spin–orbit coupling.", "The remaining notes are on the crystal's structure and ground state.", "The gap of a halide in r²SCAN is typically 25 to 35% too narrow, by our tests."], "caution": "Some of these results are doubtful; see the notes after them.", "structure": {"cell": {"a": 9.547, "b": 4.947, "c": 9.565, "beta": 103.26}, "sites": [["Sn", "4e", 0, 0.2384, 0.25], ["Ge", "4c", 0.25, 0.25, 0], ["F", "8f", 0.09, 0.4067, 0.8837], ["F", "8f", 0.1474, 0.0438, 0.5096], ["F", "8f", 0.1977, 0.3847, 0.1568]], "relaxed_in": "r²SCAN", "starting_structure": "a calculated one from the Alexandria database"}, "values": {"bulk_modulus_GPa": 22.5, "shear_modulus_GPa": 18.3, "young_modulus_GPa": 43.1, "poisson_ratio": 0.18, "elastically_stable": true, "elastic_constants_GPa": {"C11": 60.1, "C12": 2.9, "C13": 8.8, "C22": 44.7, "C23": 16.6, "C33": 46.4, "C44": 22.4, "C55": 29.5, "C66": 15.3, "C15": -7.1, "C25": 13.3, "C35": 8.3, "C46": 11.5}, "density_g_per_cm3": 4.61, "hydrostatic_bulk_modulus_GPa": 21.8, "bulk_modulus_bounds_GPa": [21.8, 23.1], "shear_modulus_bounds_GPa": [14.9, 21.6], "universal_anisotropy_index": 2.3, "bulk_over_shear_modulus": 1.23, "young_moduli_along_x_y_z_GPa": [55.5, 34.8, 38.5], "linear_compressibilities_along_x_y_z_per_TPa": [12.5, 19.2, 14.0], "longitudinal_sound_speed_km_per_s": 3.19, "transverse_sound_speed_km_per_s": 1.99, "mean_sound_speed_km_per_s": 2.19, "debye_temperature_K": 272, "minimum_lattice_thermal_conductivity_W_per_m_K": 0.69}, "ground_state": {"method": "r²SCAN", "program": "dft", "energy_above_hull_meV_per_atom": 0, "magnetic_order": "none"}, "notes_on_the_results": {"notes": ["The crystal is so anisotropic that its polycrystal's shear modulus, and what follows from that, is only a rough guide."]}, "run_times": {"this_property": ["r²SCAN relaxation in a fixed cell for the elastic constants, 9 runs (16 atoms, 80 k-points): from 5 s (1 step) to 36 s (7 steps) on 16 vCPUs, summing to 1.9 min."]}}